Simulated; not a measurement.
{"formula": "VCoRh2", "space_group": "P4/mmm", "property": "plasma frequency and Fermi velocity", "method": {"name": "r²SCAN", "program": "The DFT code and BoltzTraP2 26.3.1", "known_error": "In our tests on 28 metals, its plasma frequencies missed the measured ones by 13% in the median and were mostly too high, most of all in the magnets Fe and FeSn, at 1.7 and 2.6 times the measured."}, "notes": ["BoltzTraP2 interpolated the bands from 343 irreducible k-points. The sums over the Fermi surface are at 300 K, without spin–orbit coupling. The plasma frequency is Drude's, unscreened. All electrons are taken to have one mean free path λ, which isn't calculated. Correlations that make electrons heavier are left out.", "These are the figures of the magnetic order that is given, and can change much with that order.", "The remaining notes are on the crystal's structure and ground state.", "r²SCAN puts the magnetic metals Cr, Fe and Co too low in energy beside many of their compounds, so one that has been made can seem unstable, most of all where that element is among its competing phases.", "r²SCAN can give a metal moments that are too large, or that the real one lacks, and can choose the wrong order."], "values": {"plasma_frequency_eV": 4.96, "rms_fermi_velocity_1e5_m_per_s": 4.5, "resistivity_times_mean_free_path_1e-16_ohm_m2": 10.1, "lowest_plasma_frequency_eV": 4.45, "highest_plasma_frequency_eV": 5.2, "resistivity_times_mean_free_path_along_best_axis_1e-16_ohm_m2": 9.2, "resistivity_times_mean_free_path_along_worst_axis_1e-16_ohm_m2": 12.7, "spin_polarisation_of_current_percent": -42}, "structure": {"cell": {"a": 3.803, "c": 3.577}, "sites": [["V", "1a", 0, 0, 0], ["Co", "1c", 0.5, 0.5, 0], ["Rh", "2e", 0, 0.5, 0.5]], "relaxed_in": "r²SCAN", "starting_structure": "a calculated one from the Alexandria database"}, "ground_state": {"method": "r²SCAN", "program": "dft", "energy_above_hull_meV_per_atom": 27, "magnetic_order": "ferrimagnetic"}, "notes_on_the_results": {"notes": ["The plasma frequency is 5.20 eV in the ab plane and 4.45 along c, with a root mean square of 4.96.", "The resistivity times λ is 9.20 × 10⁻¹⁶ Ω m² in the ab plane and 12.7 along c, with a harmonic mean of 10.1.", "The mean plasma frequency is 2.67 eV for the majority spin and 4.18 eV for the minority spin, which add in squares. In these sums the two spins have 0.10 and 0.50 states per eV and atom, with root-mean-square velocities of 6.00 and 4.14 × 10⁵ m/s. With one relaxation time, the current's spin polarisation is 42%, in favour of the minority spin."]}, "run_times": {"this_property": ["r²SCAN single point with band energies, 3 runs (4 atoms, 4,312 k-points, spin-polarised): from 14 s (bands at 140 k-points) to 15 s (bands at 343 k-points) on 16 vCPUs (AMD EPYC), summing to 43 s.", "BoltzTraP2, band interpolation and Boltzmann transport, 2 runs (4 atoms, 17 bands): 14 s (140 irreducible k-points) and 17 s (343 irreducible k-points) on 4 vCPUs (AMD EPYC).", "Together these used 14 vCPU-minutes."]}}